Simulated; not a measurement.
{"formula": "FeSeCl7", "space_group": "P1", "property": "refractive index and optical absorption", "method": {"name": "r²SCAN+U+rVV10 by independent particles, moved to HSE06's gap, without excitons, local fields, phonons or spin–orbit coupling", "program": "dft", "known_error": "We have no test on magnets, and in our tests on 54 other crystals with direct gaps over 1.2 eV, it missed the refractive index measured below the gap by 3% on average."}, "notes": ["In a magnet one shift for all transitions is crude, and those within an ion's own shell, which colour many such crystals, are missing.", "The onsets share the error of HSE06's gap. In our tests on 44 magnetic insulators of 3d metals, HSE06 missed the measured gap, mostly an edge of absorption, by 0.7 eV on average, and was usually too wide.", "Coordinates of k are in the reciprocal axes of the conventional cell.", "The remaining notes are on the crystal's structure and ground state.", "In our tests on five chlorides and bromides, the gap in r²SCAN with a U was up to 1.5 eV too narrow.", "r²SCAN+U+rVV10 can choose the wrong magnetic order, or give one to a crystal that really has none."], "structure": {"cell": {"a": 6.281, "b": 8.143, "c": 9.666, "alpha": 85.2, "beta": 77.48, "gamma": 82.95}, "sites": [["Fe", "1a", 0, 0, 0], ["Fe", "1a", 0.2652, 0.4294, 0.4361], ["Se", "1a", 0.4577, 0.3916, 0.9554], ["Se", "1a", 0.6829, 0.8264, 0.4289], ["Cl", "1a", 0.0482, 0.6444, 0.5339], ["Cl", "1a", 0.1801, 0.3632, 0.2381], ["Cl", "1a", 0.1723, 0.5025, 0.8758], ["Cl", "1a", 0.222, 0.2193, 0.5894], ["Cl", "1a", 0.3467, 0.0579, 0.9491], ["Cl", "1a", 0.4285, 0.9244, 0.3152], ["Cl", "1a", 0.4841, 0.8082, 0.6411], ["Cl", "1a", 0.5687, 0.6193, 0.0018], ["Cl", "1a", 0.6104, 0.4901, 0.3883], ["Cl", "1a", 0.6817, 0.3559, 0.7534], ["Cl", "1a", 0.7822, 0.2159, 0.0941], ["Cl", "1a", 0.817, 0.0538, 0.4492], ["Cl", "1a", 0.9125, 0.9182, 0.8147], ["Cl", "1a", 0.9881, 0.7884, 0.1631]], "relaxed_in": "r²SCAN+U+rVV10 (U = 2.5 eV on Fe)", "starting_structure": "a measured one from the Crystallography Open Database"}, "values": {"refractive_index_at_long_wavelengths": 2.01, "electronic_permittivity": 4.04, "refractive_index_at_589_nm": 2.11, "refractive_index_at_589_nm_by_polarisation": {"at 35° from b": 2.09, "at 28° from c": 2.11, "at 31° from a": 2.13}, "birefringence_at_long_wavelengths": 0.044, "birefringence_at_589_nm": 0.049, "abbe_number": 13, "onset_of_direct_absorption_at_1_per_μm_eV": 3.53, "onset_above_band_gap_eV": 0.08, "onset_of_direct_absorption_at_10_per_μm_eV": 3.74, "direct_absorption_at_589_nm_per_μm": 0, "efficiency_of_an_ideal_solar_cell_0.5_μm_thick_by_direct_absorption_percent": 1.2}, "ground_state": {"method": "r²SCAN+U+rVV10", "program": "dft", "energy_above_hull_meV_per_atom": 19, "magnetic_order": "ferrimagnetic"}, "notes_on_the_results": {"notes": ["Every transition is moved up by 0.82 eV, which makes the least direct gap 3.48 eV, as in HSE06. The band gap in HSE06 is 3.44 eV, and without phonons nothing is absorbed between the two.", "The transition across r²SCAN+U+rVV10's least direct gap, at a point near k = (0.11, 0.14, −0.23), is weak: its Kane energy 2|p|²/m is 0.05 eV, as a mean over polarisations. The first transition at that point whose mean Kane energy is 1 eV or more lies 0.60 eV higher.", "The polarisations' onsets lie close together: their spread, from where one reaches 1 per μm to where all do, is 0.07 eV.", "Up to 10 eV, the mean ε₂, smoothed by 0.1 eV, has peaks of 6.0 at 4.7 eV, 3.1 at 6.8 eV and 1.8 at 9.0 eV.", "The remaining notes are on the crystal's structure and ground state.", "Its opposed Fe moments are equal, as in an antiferromagnet, and it counts as ferrimagnetic only because no symmetry relates their sites."]}, "run_times": {"this_property": ["HSE06 single point with band energies (18 atoms, 18 k-points, bands at 9 k-points, spin-polarised): 85 s on 16 vCPUs (AMD EPYC).", "r²SCAN+U+rVV10 single point with independent-particle optics (18 atoms, 96 k-points, 177 bands, k·p interpolation between the k-points, spin-polarised): 2.7 min on 16 vCPUs (AMD EPYC).", "r²SCAN+U+rVV10 single point with independent-particle optics (18 atoms, 96 k-points, 1 k-point for the optics, 48 empty bands, spin-polarised): 2.5 min on 16 vCPUs (AMD EPYC).", "Together these used 1.8 vCPU-hours."]}}